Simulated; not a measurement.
{"formula": "Rb2Ac2HfSe6", "space_group": "C2/m", "property": "Bader charges", "method": {"name": "r²SCAN+rVV10, with Bader's analysis of the density", "program": "our DFT code", "known_error": "In our tests on over 100 crystals, our DFT code's and VASP's mean charges of an element differed by 0.01 e in the median, and by about 0.3 e at most, in perchlorates, where our DFT code's match a calculation with all the electrons."}, "notes": ["A Bader charge is not an oxidation state: in a salt it's usually smaller, and in an alloy it also counts how the atoms share the space.", "Our own script averages the atoms' charges, and gives any maximum of the density on a bond between two like atoms of a non-metal or metalloid to those atoms.", "The values leave out spin–orbit coupling.", "The remaining notes are on the crystal's structure and ground state.", "The gap in r²SCAN+rVV10 is typically 20 to 30% too narrow, by our tests.", "With spin–orbit coupling a gap in r²SCAN+rVV10 is usually too narrow, so it needn't be nearer the real one than the gap without."], "values": {"mean_charges_e": {"Rb": 0.81, "Ac": 1.99, "Hf": 2.15, "Se": -1.29}, "mean_basin_volumes_Å3": {"Rb": 30.0, "Ac": 26.0, "Hf": 13.7, "Se": 40.7}}, "structure": {"cell": {"a": 7.59, "b": 12.866, "c": 8.384, "beta": 108.08}, "sites": [["Rb", "4g", 0, 0.1743, 0], ["Ac", "4h", 0, 0.3342, 0.5], ["Hf", "2c", 0, 0, 0.5], ["Se", "4i", 0.2221, 0, 0.3028], ["Se", "8j", 0.2173, 0.1483, 0.6985]], "relaxed_in": "r²SCAN+rVV10", "starting_structure": "a calculated one from the Alexandria database"}, "ground_state": {"method": "r²SCAN+rVV10", "program": "our DFT code", "energy_above_hull_meV_per_atom": 65, "magnetic_order": "none"}, "notes_on_the_results": {"notes": ["The basins leave out 5% of the cell, where the density is under 0.001 electrons per bohr³."]}, "run_times": {"this_property": ["Our DFT code, r²SCAN+rVV10 single point with Bader charges (11 atoms, 100 k-points): 39 s on 16 vCPUs (Intel Xeon)."]}}